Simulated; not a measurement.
{"formula": "Cr2Ni6Ir", "space_group": "Fmmm", "property": "plasma frequency and Fermi velocity", "method": {"name": "r²SCAN", "program": "The DFT code and BoltzTraP2 26.3.1", "known_error": "In our tests on 28 metals, its plasma frequencies missed the measured ones by 13% in the median and were mostly too high, most of all in the magnets Fe and FeSn, at 1.7 and 2.6 times the measured."}, "notes": ["The sums over the Fermi surface are at 300 K, without spin–orbit coupling. The plasma frequency is Drude's, unscreened. All electrons are taken to have one mean free path λ, which isn't calculated. Correlations that make electrons heavier are left out.", "These are the figures of the magnetic order that is given, and can change much with that order.", "The remaining notes are on the crystal's structure and ground state.", "r²SCAN puts the magnetic metals Cr, Fe and Co too low in energy beside many of their compounds, so one that has been made can seem unstable, most of all where that element is among its competing phases.", "r²SCAN can give a metal moments that are too large, or that the real one lacks, and can choose the wrong order."], "caution": "Some of these results are doubtful; see the notes after them.", "values": {"plasma_frequency_eV": 2.75, "rms_fermi_velocity_1e5_m_per_s": 1.6, "resistivity_times_mean_free_path_1e-16_ohm_m2": 12.4, "lowest_plasma_frequency_eV": 2.17, "highest_plasma_frequency_eV": 3.07, "resistivity_times_mean_free_path_along_best_axis_1e-16_ohm_m2": 9.84, "resistivity_times_mean_free_path_along_worst_axis_1e-16_ohm_m2": 19.2}, "structure": {"cell": {"a": 3.616, "b": 10.531, "c": 10.796}, "sites": [["Cr", "8i", 0, 0, 0.3358], ["Ni", "8h", 0, 0.3298, 0], ["Ni", "16m", 0, 0.1688, 0.1682], ["Ir", "4a", 0, 0, 0]], "relaxed_in": "r²SCAN", "starting_structure": "a calculated one from the Alexandria database"}, "ground_state": {"method": "r²SCAN", "program": "dft", "energy_above_hull_meV_per_atom": 71, "magnetic_order": "antiferromagnetic"}, "notes_on_the_results": {"notes": ["The plasma frequency is 3.07 eV along a, 2.91 along b and 2.17 along c, with a root mean square of 2.75. On their own k-mesh, these sums have 1.29 states per eV and atom at the Fermi level.", "The resistivity times λ is 9.84 × 10⁻¹⁶ Ω m² along a, 11.4 along b and 19.2 along c, with a harmonic mean of 12.4.", "A check of the slopes at some points suggests that the interpolation makes the plasma frequency about 4% too low."]}, "run_times": {"this_property": ["r²SCAN single point with band energies, 60 runs (18 atoms, 640 k-points, spin-polarised): from 46 s (bands at 68 k-points) to 2.1 min (bands at 271 k-points) on 16 vCPUs (AMD EPYC), summing to 76 min.", "BoltzTraP2, band interpolation and Boltzmann transport, 5 runs (18 atoms, 32 bands): from 6 s (68 irreducible k-points) to 54 s (2,983 irreducible k-points) on 4 vCPUs (Intel Xeon), summing to 87 s.", "BoltzTraP2, band interpolation and Boltzmann transport (18 atoms, 32 bands, 8,118 irreducible k-points): 4.0 min on 32 vCPUs (AMD EPYC).", "Together these used 22 vCPU-hours."]}}